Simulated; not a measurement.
{"film": "amorphous Ga–Zn oxide (Ga:Zn = 2:1)", "defect": "one added H", "method": "Plane-wave PAW DFT in VASP 6.6.1, with the potentials In_d, Ga_d_GW, Zn, O and H, at 450 eV, in a periodic amorphous cell of about 72 metal atoms, made self-consistent at the one k-point (¼, ¼, ¼). Each run begins with a rough one in PBEsol, which in a charged cell gives a BRMIX warning, as it starts from neutral atoms. Every run is a single point at a structure that r²SCAN relaxed in our DFT code, in a cell that a learned potential had quenched. A defect's structure is a minimum from a search about one site. It needn't be the lowest there, nor its charge the stable one. The cell has one defect for about 100 O, and a uniform background cancels any charge. Its O are matched to the perfect film's by the least movement, which also names any vacant site, and a distance from the defect is from the nearest of that site and its H. r²SCAN and LAK are meta-GGAs, and HSE06 is a screened hybrid. A hyperfine coupling, as ESR or ENDOR sees it, is between the cell's one unpaired electron and a nucleus, with the atoms at rest, scalar relativity and no spin–orbit coupling. It has an isotropic (Fermi contact) part and a dipolar one, and its principal values include both. The core's polarisation is included for O, and left out for the metals. The nuclear g-factors are 5.586 for ¹H, −0.758 for ¹⁷O, 1.231 for ¹¹⁵In, 1.344 for ⁶⁹Ga and 0.350 for ⁶⁷Zn, from PySCF's table. An atom's spin is that within its own sphere, so the atoms' spins add up to less than one, and H's small sphere holds only about 37% of a neutral H atom's. The spread is the share of the atoms over which the spin lies, by the participation ratio of their spins' sizes. The pattern's standard deviation is that in field of all the ESR lines together, resolved splittings included, from the couplings of all the cell's In, Ga and H, taken as those isotopes, over all directions, at a g of 2 and in a much greater field. It isn't one line's width, and where one nucleus gives most of it, ESR may see separate lines. In, Ga and Zn count as bonded to O within 2.65, 2.35 and 2.5 Å, and to H within 2.45, 2.2 and 2.25, and H to O within 1.3.", "film's_making": "The film is modelled by 8 cubic, periodic and stoichiometric cells of 168 atoms, with no surface and no hydrogen of their own. A learned potential cooled each from a melt, at 10 K/ps from 1,900 to 700 K, at no pressure. r²SCAN relaxed the cells to zero pressure, though a cube keeps a shear stress of about 1 GPa, and aged them: it put a vacancy (neutral, and +2) or a proton at each O, or a hydride beside each metal atom, relaxed, undid that and relaxed again, and kept any form that was over 0.04 eV lower with no O–O or metal–metal bond. A wider search can still find lower ones. A sputtered or ALD film isn't made so, and its structure may differ.", "known_errors": "Such a form is almost never the stable one, and many sites have none. Of about 2,100, 99% lay over the mean of the two neighbouring charges in HSE06, and a neutral H atom by 1.7 to 3.2 eV. In eight small radicals in r²SCAN, each element's largest principal values were on average within 3% of those of PySCF with all electrons. In another, whose spin lies in a p orbital of O, r²SCAN's isotropic part there was 50% too large, and HSE06's 4%. At a Zn with spin in its d shell, the core's term that is left out can exceed the isotropic coupling. In six defects' cells in r²SCAN, four k-points moved the largest isotropic coupling by at most 3%, though in three the gap closed, so a larger cell, which wasn't tried, might not hold the electron so. LAK's and HSE06's values are at r²SCAN's structure, and would differ at their own. No second code has repeated a film.", "lab_check": "Against the largest principal values at ten nuclei, of interstitial Zn in ZnSe, H in CaF₂, muonium in MgO and the radicals ZnH, GaO and InO, HSE06's median miss was 5%, with eight within 30%, which passes our bars of 15% and three quarters. r²SCAN's was 5%, and LAK's 6%. But the only Ga and In among them, in GaO and InO, were 46 and 68% too small in HSE06, 30 and 44% in r²SCAN, and 10 and 12% in LAK. We found no measured coupling of a vacancy, or in a film.", "series": "Hyperfine couplings: added H atoms in amorphous Ga–Zn oxide (Ga:Zn = 2:1)", "cell": {"name": "cell 2, site 126", "atoms_with_no_defect": "Ga48 Zn24 O96", "side_Å": 12.77, "film's_density_g/cm³": 5.08}, "charge": "0", "hydrogen_is": "H on metal", "electrons": "one fewer than O²⁻, OH⁻, H⁻ and H₂ need, as with a neutral H atom or a hole on O", "spin's_spread": {"r²SCAN": 0.051, "LAK": 0.049, "HSE06": 0.033}, "atom_with_the_most_spin_in_its_sphere": {"r²SCAN": "O 101", "LAK": "O 101", "HSE06": "O 101"}, "nuclei,_which_are_any_H_and_the_atoms_with_the_most_spin_or_contact_density": [{"nucleus": "¹H of atom 168", "neighbours_(and_how_many_O_each_metal_has)": "Zn at 1.74 Å (4 O), Zn at 1.79 Å (3 O), Zn at 2.07 Å (4 O); nearest O at 2.46 and 2.54 Å", "spin_in_s,_p_and_d": {"r²SCAN": "0.112 0.000 0.000", "LAK": "0.110 0.000 0.000", "HSE06": "0.138 0.000 0.000"}, "isotropic_coupling_MHz": {"HSE06": 524}, "principal_values_MHz": {"HSE06": [523, 524, 526]}}, {"nucleus": "¹⁷O of atom 101", "neighbours_(and_how_many_O_each_metal_has)": "Zn at 1.95 Å (4 O), Zn at 2.03 Å (4 O), Zn at 2.04 Å (3 O), Zn at 2.19 Å (5 O)", "from_the_defect_Å": 2.46, "in_the_perfect_film": "Zn at 1.81 Å (4 O), Zn at 1.84 Å (4 O), Zn at 1.91 Å (5 O)", "moved_from_there_Å": 2.35, "spin_in_s,_p_and_d": {"r²SCAN": "0.004 0.229 0.000", "LAK": "0.005 0.239 0.000", "HSE06": "0.005 0.302 0.000"}, "isotropic_coupling_MHz": {"HSE06": -14}, "principal_values_MHz": {"HSE06": [42, 43, -127]}}, {"nucleus": "¹⁷O of atom 94", "neighbours_(and_how_many_O_each_metal_has)": "Ga at 1.81 Å (4 O), Zn at 1.91 Å (4 O), Zn at 1.96 Å (5 O)", "from_the_defect_Å": 5.08, "in_the_perfect_film": "Ga at 1.83 Å (4 O), Zn at 1.84 Å (3 O), Zn at 1.93 Å (4 O)", "moved_from_there_Å": 0.26, "spin_in_s,_p_and_d": {"r²SCAN": "0.003 0.069 0.000", "LAK": "0.003 0.072 0.000", "HSE06": "0.003 0.067 0.000"}, "isotropic_coupling_MHz": {"HSE06": -18.0}, "principal_values_MHz": {"HSE06": [-5.0, -5.4, -43.7]}}, {"nucleus": "⁶⁷Zn of atom 53", "neighbours": "O at 1.95, 2.02, 2.06 and 2.08 Å; H at 1.74 Å; nearest metal Ga at 2.79 Å", "from_the_defect_Å": 1.74, "in_the_perfect_film": "O at 1.81, 1.90, 2.14 and 2.16 Å; nearest metal Ga at 2.71 Å", "moved_from_there_Å": 0.15, "spin_in_s,_p_and_d": {"r²SCAN": "-0.013 -0.005 0.081", "LAK": "-0.014 -0.006 0.084", "HSE06": "-0.018 -0.006 0.074"}, "isotropic_coupling_MHz": {"HSE06": -77.9}, "principal_values_MHz": {"HSE06": [-65.7, -73.5, -94.4]}}, {"nucleus": "⁶⁷Zn of atom 55", "neighbours": "O at 1.96, 1.99, 2.00, 2.08 and 2.19 Å; nearest metal Ga at 2.79 Å", "from_the_defect_Å": 4.41, "in_the_perfect_film": "O at 1.91, 1.93, 1.98 and 2.02 Å; nearest metal Ga at 2.79 Å", "moved_from_there_Å": 0.29, "spin_in_s,_p_and_d": {"r²SCAN": "-0.006 -0.004 0.049", "LAK": "-0.005 -0.005 0.051", "HSE06": "-0.006 -0.004 0.031"}, "isotropic_coupling_MHz": {"HSE06": -26.5}, "principal_values_MHz": {"HSE06": [-22.7, -23.6, -33.1]}}, {"nucleus": "⁶⁷Zn of atom 48", "neighbours": "O at 1.90, 1.95 and 2.04 Å; H at 1.79 Å; nearest metal Zn at 2.80 Å", "from_the_defect_Å": 1.79, "in_the_perfect_film": "O at 1.84, 1.93, 1.97 and 2.05 Å; nearest metal Ga at 2.90 Å", "moved_from_there_Å": 0.66, "spin_in_s,_p_and_d": {"r²SCAN": "-0.005 0.005 0.030", "LAK": "-0.005 0.004 0.031", "HSE06": "-0.006 0.006 0.027"}, "isotropic_coupling_MHz": {"HSE06": -27.9}, "principal_values_MHz": {"HSE06": [-17.3, -32.3, -34.1]}}, {"nucleus": "⁶⁷Zn of atom 58", "neighbours": "O at 1.91, 1.93, 1.94 and 2.03 Å; nearest metal Zn at 2.91 Å", "from_the_defect_Å": 4.03, "in_the_perfect_film": "O at 1.84, 1.87 and 1.90 Å; nearest metal Ga at 2.95 Å", "moved_from_there_Å": 0.51, "spin_in_s,_p_and_d": {"r²SCAN": "-0.002 -0.002 0.010", "LAK": "-0.003 -0.002 0.010", "HSE06": "-0.003 -0.002 0.008"}, "isotropic_coupling_MHz": {"HSE06": -11.9}, "principal_values_MHz": {"HSE06": [-9.9, -11.9, -14.0]}}], "ESR_pattern's_standard_deviation_mT": {"whole": {"r²SCAN": 7.9, "LAK": 7.7, "HSE06": 9.4}, "without_the_nucleus_that_adds_most": {"r²SCAN": 0.9, "LAK": 1.1, "HSE06": 0.9}}, "run_times": ["r²SCAN single point with spin, and hyperfine couplings, in VASP (169 atoms): 1,892 s on 16 vCPUs (AMD EPYC).", "LAK single point with spin, and hyperfine couplings, in VASP (169 atoms): 2,434 s on 16 vCPUs (Intel Xeon).", "HSE06 single point with spin, and hyperfine couplings, in VASP (169 atoms): 4,260 s on 32 vCPUs (AMD EPYC)."]}